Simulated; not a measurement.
{"formula": "Sr4Ca4Mn7TiO24", "space_group": "Cm", "property": "band gap and magnetic moments under pressure", "method": {"name": "r²SCAN+U (U = 1.7 eV on Mn and 1.4 eV on Ti), from cells of slightly less and more volume with the shape and atoms relaxed, at 0 K", "program": "dft", "known_error": "In our tests of r²SCAN on nine mostly stiff crystals without moments, the gap's dE/d ln V was on average 1.0 eV from the measured one and its dE/dP 7 meV per GPa, though a soft crystal's error per GPa can be many times that, and those tests say nothing of a magnet's slopes."}, "notes": ["The remaining notes are on the crystal's structure and ground state.", "In our tests on oxides, the gap in r²SCAN with a U missed measured ones by 0.5 eV on average, and was about as often too wide as too narrow.", "r²SCAN+U can choose the wrong magnetic order, or give one to a crystal that really has none."], "caution": "Some of these results are doubtful; see the notes after them.", "values": {"gap_slope_with_pressure_meV_per_GPa": 24.1, "gap_slope_with_log_volume_eV": -4.57, "least_direct_gap_slope_with_log_volume_eV": -4.54, "log_moment_slope_with_log_volume": 0.49, "hydrostatic_bulk_modulus_GPa": 190}, "structure": {"cell": {"a": 10.749, "b": 10.666, "c": 7.522, "beta": 90.02}, "sites": [["Sr", "2a", 0, 0, 0], ["Sr", "2a", 0.5016, 0, 0.4972], ["Sr", "4b", 0.2523, 0.2518, 0], ["Ca", "2a", 0.0018, 0, 0.4973], ["Ca", "2a", 0.4974, 0, 0.9998], ["Ca", "4b", 0.249, 0.2534, 0.4977], ["Mn", "2a", 0.2514, 0, 0.2506], ["Mn", "2a", 0.7512, 0, 0.251], ["Mn", "2a", 0.7513, 0, 0.7467], ["Mn", "4b", 0.0008, 0.25, 0.2509], ["Mn", "4b", 0.5008, 0.25, 0.7466], ["Ti", "2a", 0.2512, 0, 0.7459], ["O", "2a", 0.2734, 0, 0.4945], ["O", "2a", 0.2294, 0, 0.0032], ["O", "2a", 0.7205, 0, -0.0009], ["O", "2a", 0.781, 0, 0.4987], ["O", "4b", 0.0238, 0.2513, -0.0005], ["O", "4b", 0.1265, 0.1253, 0.2842], ["O", "4b", 0.1242, 0.1271, 0.7182], ["O", "4b", 0.1298, 0.372, 0.7173], ["O", "4b", 0.13, 0.3719, 0.2798], ["O", "4b", 0.38, 0.1222, 0.2208], ["O", "4b", 0.3765, 0.3754, 0.7718], ["O", "4b", 0.3767, 0.3754, 0.2267], ["O", "4b", 0.3812, 0.1245, 0.7728], ["O", "4b", 0.4692, 0.251, 0.4983]], "relaxed_in": "r²SCAN+U (U = 1.7 eV on Mn and 1.4 eV on Ti)", "starting_structure": "a calculated one from the Alexandria database"}, "ground_state": {"method": "r²SCAN+U", "program": "dft", "energy_above_hull_meV_per_atom": 38, "band_gap_eV": 1.04, "magnetic_order": "ferrimagnetic", "kind_of_order_is_decided_in_this_method": false}, "notes_on_the_results": {"notes": ["With 2% less and more volume (steps of 0.02 in ln V), and the shape and atoms relaxed, in the same magnetic order, the pressure changes by +3.97 and −3.62 GPa, which is a bulk modulus of 190 GPa. Each 1% of volume changes a by 0.30%, b by 0.34% and c by 0.35%, and the angles too.", "The r²SCAN+U gap changes by +93 meV when squeezed and by −90 meV when stretched, so dE/d ln V is −4.57 eV and dE/dP is 24.1 meV per GPa.", "The least direct gap changes by +93 meV when squeezed and by −89 meV when stretched, so its dE/d ln V is −4.54 eV and its dE/dP is 24.0 meV per GPa.", "The integral of the spin density's size, which is 0.55 μB per atom, changes by −0.94% when squeezed and by +1.02% when stretched, so d ln m/d ln V is 0.49. The net moment doesn't change.", "Its elastic constants didn't settle whether the structure is mechanically stable, and these results are for it with its symmetry kept.", "The remaining notes are on the crystal's structure and ground state.", "The crystal's relaxation moved far from the starting structure.", "The magnetic order is undecided, since the lowest states are too close to rank with confidence.", "In rougher runs, whose k-points may differ, another magnetic order lies only 1.3 meV per Mn above the one that is given, and has a gap in r²SCAN+U that is about 0.3 eV narrower."]}, "run_times": {"this_property": ["r²SCAN+U relaxation in a fixed cell, 7 runs (40 atoms, 96 k-points, spin-polarised): from 90 s (4 steps) to 5.8 min (5 steps) on 16 vCPUs, summing to 26 min.", "r²SCAN+U single point with band energies, 3 runs (40 atoms, 96 k-points, bands at 30 k-points, spin-polarised): 94 s to 3.9 min each on 16 vCPUs (Intel Xeon), summing to 8.2 min.", "Together these used 9.2 vCPU-hours."]}}